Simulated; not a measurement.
{"formula": "V5Mn4Ga", "space_group": "P4/mmm", "property": "orbital make-up of the electronic states", "method": {"name": "r²SCAN, with Löwdin's projections of the states", "program": "our DFT code", "known_error": "In our tests on 61 crystals, our DFT code and VASP agreed within 0.05 eV on a centre and 1 point on a share nine times in ten, but another choice of orbitals often changes a share by 10 to 60% of itself, and typically moves a centre by 0.1 eV, or by 0.3 for an early metal's d and 0.7 for a metal's p."}, "notes": ["Our DFT code projects the states on free atoms' orbitals, made orthogonal by Löwdin's method, and our own script averages over energy, so counts and shares are approximate.", "A shell's centre is the mean energy of the middle 80% of its filled states, over all its element's atoms, and its marks are the means around their 10% and 90% points. Its count includes its share of the bonds, so a formally empty shell has one too.", "Energies are from the Fermi level, and states are counted down to −12 eV, or −17 for V 3d, Ga 4s and Ga 4p. A shell may have gaps between its marks, so its centre is a mean and needn't be a level. Weight in a distant band can pull a mark far out, and the centre too.", "Densities of states are of both spins, and are converged to about 5%, except beside narrow peaks and in dips. Those at the Fermi level are averaged over about 0.1 eV, so beside a steep edge they take in its tail.", "The rest of the states lies in shells that aren't named, such as most elements' outer s, or in no orbital, as between the atoms. Most metals' empty p shells aren't projected on, so their neighbours' counts and shares take in part of that weight.", "The remaining notes are on the crystal's structure and ground state.", "r²SCAN can give a metal moments that are too large, or that the real one lacks, and can choose the wrong order.", "r²SCAN's large moments on V made several metals' volumes over 5% too large in our tests."], "caution": "The crystal's structure or ground state is in some doubt; see the notes after the results.", "values": {"filled_shells": {"V 3d": {"electrons_per_atom": 3.9, "centre_eV": -1.84, "lower_mark_eV": -3.6, "upper_mark_eV": -0.5}, "Mn 3d": {"electrons_per_atom": 5.8, "centre_eV": -2.44, "lower_mark_eV": -3.6, "upper_mark_eV": -1.0}, "Ga 4s": {"electrons_per_atom": 1.2, "centre_eV": -7.09, "lower_mark_eV": -9.5, "upper_mark_eV": -3.1}, "Ga 4p": {"electrons_per_atom": 2.6, "centre_eV": -3.31, "lower_mark_eV": -7.1, "upper_mark_eV": -1.0}}, "states_at_the_fermi_level_per_eV_per_atom": 0.73, "mean_states_per_eV_per_atom_in_ranges_from_the_fermi_level": {"−1.5 to 0 eV": 1.0, "−0.3 to 0 eV": 0.72, "0 to 0.3 eV": 0.52, "0 to 1.5 eV": 0.68}, "shares_at_the_fermi_level_percent": {"V 3d": 63, "Mn 3d": 21, "Ga 4p": 3, "Ga 4s": 1, "the rest": 12}, "states_at_the_fermi_level_per_eV_per_atom_of_its_element": {"V 3d": 0.92, "Mn 3d": 0.38, "Ga 4s": 0.047, "Ga 4p": 0.2}}, "structure": {"cell": {"a": 3.019, "c": 14.972}, "sites": [["V", "1a", 0, 0, 0], ["V", "2g", 0, 0, 0.1973], ["V", "2g", 0, 0, 0.393], ["Mn", "2h", 0.5, 0.5, 0.0994], ["Mn", "2h", 0.5, 0.5, 0.2989], ["Ga", "1d", 0.5, 0.5, 0.5]], "relaxed_in": "r²SCAN", "starting_structure": "a calculated one from the Alexandria database"}, "ground_state": {"method": "r²SCAN", "program": "our DFT code", "energy_above_hull_meV_per_atom": 48, "magnetic_order": "antiferromagnetic", "kind_of_order_is_decided_in_this_method": false}, "notes_on_the_results": {"notes": ["Within 1.5 eV of the Fermi level the density of states, per eV and atom and averaged over about 0.1 eV, is highest (1.60) at the upper end of that range. Within 1.5 eV of the Fermi level it is lowest (0.37) at +0.35 eV.", "The remaining notes are on the crystal's structure and ground state.", "The magnetic order is undecided, since the lowest states are too close to rank with confidence."]}, "run_times": {"this_property": ["Our DFT code, r²SCAN single point with density of states (20 atoms, 432 k-points, 1,452-point k-mesh for the density of states, spin-polarised): 3.0 min on 16 vCPUs (AMD EPYC)."]}}